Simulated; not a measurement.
{"formula": "Sr4MnTiO8", "space_group": "Cmmm", "property": "orbital make-up of the electronic states", "method": {"name": "r²SCAN+U (U = 1.7 eV on Mn and 1.4 eV on Ti), with Löwdin's projections of the states", "program": "our DFT code", "known_error": "In our tests on eleven compounds of Cr to Ni, VASP's U, which acts on other orbitals than our DFT code's, gave the d states 1 to 9 points more of the valence edge, in one made the lowest empty state another band's, and moved the d states' centre up by up to 0.4 eV and the anion's p down by up to 0.6 in the five where those were compared, while another choice of orbitals often changes a share by 10 to 60% of itself."}, "notes": ["Our DFT code projects the states on free atoms' orbitals, made orthogonal by Löwdin's method, and our own script averages over energy, so counts and shares are approximate.", "A shell's centre is the mean energy of the middle 80% of its filled states, over all its element's atoms, and its marks are the means around their 10% and 90% points. Its count includes its share of the bonds, so a formally empty shell has one too.", "What a shell has below the lowest energy that is counted, as in the 2s bands of N, O and F, is left out, so its count can be short.", "Energies are from the valence-band top, and states are counted down to −12 eV. A shell may have gaps between its marks, so its centre is a mean and needn't be a level. Weight in a distant band can pull a mark far out, and the centre too.", "The U lowers the filled states of the shell that it acts on and raises the empty ones, so these figures depend on its size.", "The shares of the highest filled and the lowest empty state are means over any states that are degenerate with them. Those within 0.3 eV can differ, since a flatter band nearby can outweigh that state.", "The rest of the states lies in shells that aren't named, such as most elements' outer s, or in no orbital, as between the atoms. Most metals' empty p shells aren't projected on, so their neighbours' counts and shares take in part of that weight.", "The empty d shell of Sr is projected on for the shares, and not for the counts.", "The d shell of Sr is wide enough to take in part of the neighbours' states, so its weight in the filled states can be too high.", "The remaining notes are on the crystal's structure and ground state.", "In our tests on oxides, the gap in r²SCAN with a U missed measured ones by 0.5 eV on average, and was about as often too wide as too narrow.", "r²SCAN+U can choose the wrong magnetic order, or give one to a crystal that really has none."], "structure": {"cell": {"a": 5.424, "b": 12.557, "c": 5.423}, "sites": [["Sr", "4i", 0, 0.3544, 0], ["Sr", "4j", 0, 0.1445, 0.5], ["Mn", "2a", 0, 0, 0], ["Ti", "2c", 0.5, 0, 0.5], ["O", "4i", 0, 0.1553, 0], ["O", "4j", 0, 0.342, 0.5], ["O", "8o", 0.2466, 0, 0.2461]], "relaxed_in": "r²SCAN+U (U = 1.7 eV on Mn and 1.4 eV on Ti)", "starting_structure": "a calculated one, made by putting other elements into a structure from the Materials Project or the Crystallography Open Database and relaxing it with the learned potential PET-OMat"}, "values": {"filled_shells": {"Mn 3d": {"electrons_per_atom": 4.8, "centre_eV": -3.76, "lower_mark_eV": -5.1, "upper_mark_eV": -0.9}, "Ti 3d": {"electrons_per_atom": 2.0, "centre_eV": -3.02, "lower_mark_eV": -4.8, "upper_mark_eV": -1.7}, "O 2p": {"electrons_per_atom": 5.2, "centre_eV": -1.8, "lower_mark_eV": -4.1, "upper_mark_eV": -0.4}}, "shares_within_0.3_eV_of_the_valence_band_top_percent": {"O 2p": 93, "Sr 4d": 3, "Mn 3d": 1, "the rest": 2}, "shares_within_0.3_eV_of_the_conduction_band_bottom_percent": {"Mn 3d": 53, "O 2p": 21, "Ti 3d": 16, "Sr 4d": 1, "the rest": 10}, "shares_of_the_highest_filled_state_percent": {"O 2p": 98, "Sr 4d": 1, "the rest": 1}, "shares_of_the_lowest_empty_state_percent": {"Mn 3d": 55, "Ti 3d": 19, "O 2p": 15, "Sr 4d": 1, "the rest": 11}}, "ground_state": {"method": "r²SCAN+U", "program": "our DFT code", "energy_above_hull_meV_per_atom": 0, "magnetic_order": "antiferromagnetic"}, "run_times": {"this_property": ["Our DFT code, r²SCAN+U single point with density of states, 2 runs (28 atoms, 4×4×4 k-mesh, 576-point k-mesh for the density of states, spin-polarised): 85 to 88 s each on 16 vCPUs (AMD EPYC).", "Of these, the runs added for the analysis of the shells (methods run: r²SCAN+U) used 23 vCPU-minutes.", "Of these, the runs added for the analysis of the band edges (methods run: r²SCAN+U) used 23 vCPU-minutes.", "A calculation may also rest on runs that weren't added for it."]}}